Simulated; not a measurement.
{"formula": "Pd5AuP", "space_group": "P4/mmm", "property": "electric field gradients and quadrupole couplings", "method": {"name": "r²SCAN", "program": "dft", "known_error": "These runs use's own PAW data, which differ from the ground state's."}, "notes": ["The gradients are for atoms at rest. Vzz is the tensor's principal value of largest size. A coupling is the size of eQVzz/h, for the isotope's tabulated quadrupole moment Q (Stone, IAEA, INDC(NDS)-0833, 2021). A site's number counts its element's sites in the structure's order.", "Spin–orbit coupling is left out, which can move the gradients at and beside Au. In our tests it moved some heavy elements' by next to nothing, and Bi's in Bi₂Se₃ by over half."], "caution": "Some of these results are doubtful; see the notes after them.", "values": {"sites": {"Pd1": {"Vzz_1e21_V_per_m2": null}, "Pd2": {"Vzz_1e21_V_per_m2": null}, "Au": {"Vzz_1e21_V_per_m2": 2.53, "asymmetry": 0.0, "Vzz_axis": "along c", "isotope": "197Au", "quadrupole_coupling_size_MHz": 33.4, "highest_NQR_line_MHz": 16.7}, "P": {"Vzz_1e21_V_per_m2": 0.56, "asymmetry": 0.0}}}, "structure": {"cell": {"a": 3.931, "c": 6.936}, "sites": [["Pd", "1a", 0, 0, 0], ["Pd", "4i", 0, 0.5, 0.3], ["Au", "1c", 0.5, 0.5, 0], ["P", "1b", 0, 0, 0.5]], "relaxed_in": "r²SCAN", "starting_structure": "a calculated one, made by putting other elements into a structure from the Materials Project or the Crystallography Open Database and relaxing it with the learned potential PET-OMat"}, "ground_state": {"method": "r²SCAN", "program": "dft", "energy_above_hull_meV_per_atom": 0, "magnetic_order": "none"}, "notes_on_the_results": {"notes": ["In 10²¹ V/m², Vzz comes out as +1.63 (asymmetry 0.00) at Pd1 and +4.28 (asymmetry 0.82) at Pd2. That isn't given as a value, since it's what is left of large parts that cancel, on which our codes have disagreed.", "At Au, a coarser mesh of k-points changes the gradient by 6%.", "By Löwdin's projections in the DFT code, Au's d orbitals hold 9.72 electrons, and dxy + dx²−y² − (dxz + dyz)/2 − dz² is +0.01, with z along the axis of Vzz. These counts move charge from anions to cations, so they compare only between sites with like neighbours, and to about 0.03 electron. A positive imbalance makes Vzz more positive, but uneven p orbitals, which aren't counted, often outweigh it.", "The gradient at Au is less sure than the known error says. Those of linear gold(I) were 11 to 38% too small, and those of square-planar gold(III) up to 1.9 mm/s off, most of all where the measured one is near zero.", "At P, a coarser mesh of k-points may change the gradient by up to a quarter, or by 0.04 × 10²¹ V/m² where it is small.", "Where the asymmetry is near 1, Vzz's sign and axis say little."]}, "run_times": {"this_property": ["r²SCAN single point with electric field gradients (7 atoms, 3,600 k-points): 92 s on 4 vCPUs (Intel Xeon).", "r²SCAN single point with electric field gradients on a coarser k-mesh as a check (7 atoms, 1,728 k-points): 44 s on 4 vCPUs (Intel Xeon).", "r²SCAN single point (7 atoms, 810 k-points): 21 s on 4 vCPUs (AMD EPYC).", "Together these used 10 vCPU-minutes."]}}